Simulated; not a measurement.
{"formula": "CaRh2Ga", "space_group": "P6_3/mmc", "property": "electric field gradients and quadrupole couplings", "method": {"name": "r²SCAN", "program": "dft", "known_error": "In our tests on 74 crystals, 83 quadrupole couplings of various elements lay typically 10% from the measured ones, and within 25% four times in five, though small ones can be far off."}, "notes": ["The gradients are for atoms at rest. Vzz is the tensor's principal value of largest size. A coupling is the size of eQVzz/h, for the isotope's tabulated quadrupole moment Q (Stone, IAEA, INDC(NDS)-0833, 2021). A site's number counts its element's sites in the structure's order."], "caution": "Some of these results are doubtful; see the notes after them.", "structure": {"cell": {"a": 5.533, "c": 15.703}, "sites": [["Ca", "2c", "1/3", "2/3", 0.25], ["Ca", "4f", "1/3", "2/3", 0.0414], ["Rh", "12k", 0.1674, 0.3348, 0.6277], ["Ga", "2a", 0, 0, 0], ["Ga", "2b", 0, 0, 0.25], ["Ga", "2d", "1/3", "2/3", 0.75]], "relaxed_in": "r²SCAN", "starting_structure": "a guess, made by putting other elements into another crystal's structure, and relaxing or resizing it with learned potentials"}, "values": {"sites": {"Ca1": {"Vzz_1e21_V_per_m2": 1.44, "asymmetry": 0.0, "isotope": "43Ca", "quadrupole_coupling_size_MHz": 1.42, "highest_NQR_line_MHz": 0.305}, "Ca2": {"Vzz_1e21_V_per_m2": 0.22, "asymmetry": 0.0, "isotope": "43Ca", "quadrupole_coupling_size_MHz": 0.218, "highest_NQR_line_MHz": 0.047}, "Rh": {"Vzz_1e21_V_per_m2": -8.57, "asymmetry": 0.07}, "Ga1": {"Vzz_1e21_V_per_m2": -8.06, "asymmetry": 0.0, "Vzz_axis": "along c", "isotope": "69Ga", "quadrupole_coupling_size_MHz": 33.3, "highest_NQR_line_MHz": 16.7}, "Ga2": {"Vzz_1e21_V_per_m2": -10.2, "asymmetry": 0.0, "Vzz_axis": "along c", "isotope": "69Ga", "quadrupole_coupling_size_MHz": 42.1, "highest_NQR_line_MHz": 21.1}, "Ga3": {"Vzz_1e21_V_per_m2": -10.4, "asymmetry": 0.0, "Vzz_axis": "along c", "isotope": "69Ga", "quadrupole_coupling_size_MHz": 43.0, "highest_NQR_line_MHz": 21.5}}}, "ground_state": {"method": "r²SCAN", "program": "dft", "energy_above_hull_meV_per_atom": 0, "magnetic_order": "none"}, "notes_on_the_results": {"notes": ["By Löwdin's projections, Ga1's p orbital along the axis of Vzz holds 0.83 electrons, and the two across it 0.76 each on average; Ga2's p orbital along the axis of Vzz holds 0.79 electrons, and the two across it 0.64 each on average; Ga3's p orbital along the axis of Vzz holds 0.88 electrons, and the two across it 0.70 each on average. These counts move charge from anions to cations, so they compare only between sites with like neighbours, and to about 0.03 electron. In our tests an imbalance of under 0.2 electron followed the gradient poorly.", "At Ca1, Ca2 and Rh, a coarser mesh of k-points may change the gradient by up to a quarter, or by 0.04 × 10²¹ V/m² where it is small."]}, "run_times": {"this_property": ["r²SCAN single point with electric field gradients, 2 runs (24 atoms): 17 s (324 k-points) and 39 s (576 k-points) on 16 vCPUs.", "r²SCAN single point (24 atoms, 324 k-points): 21 s on 16 vCPUs (AMD EPYC).", "Together these used 21 vCPU-minutes."]}}